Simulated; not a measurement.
{"formula": "Sc4SbN3", "space_group": "P6_3/mmc", "property": "electric field gradients and quadrupole couplings", "method": {"name": "r²SCAN", "program": "dft", "known_error": "In our tests on 74 crystals, 83 quadrupole couplings of various elements lay typically 10% from the measured ones, and within 25% four times in five, though small ones can be far off."}, "notes": ["The gradients are for atoms at rest. Vzz is the tensor's principal value of largest size. A coupling is the size of eQVzz/h, for the isotope's tabulated quadrupole moment Q (Stone, IAEA, INDC(NDS)-0833, 2021). A site's number counts its element's sites in the structure's order.", "Spin–orbit coupling is left out, which can move the gradients at and beside Sb. In our tests it moved some heavy elements' by next to nothing, and Bi's in Bi₂Se₃ by over half."], "values": {"sites": {"Sc1": {"Vzz_1e21_V_per_m2": 1.63, "asymmetry": 0.0, "isotope": "45Sc", "quadrupole_coupling_size_MHz": 8.69, "highest_NQR_line_MHz": 1.86}, "Sc2": {"Vzz_1e21_V_per_m2": 0.41, "asymmetry": 0.0, "isotope": "45Sc", "quadrupole_coupling_size_MHz": 2.19, "highest_NQR_line_MHz": 0.47}, "Sb": {"Vzz_1e21_V_per_m2": -26.9, "asymmetry": 0.0, "Vzz_axis": "along c", "isotope": "121Sb", "quadrupole_coupling_size_MHz": 354, "highest_NQR_line_MHz": 106}, "N1": {"Vzz_1e21_V_per_m2": 0.29, "asymmetry": 0.0, "isotope": "14N", "quadrupole_coupling_size_MHz": 0.141, "highest_NQR_line_MHz": 0.106}, "N2": {"Vzz_1e21_V_per_m2": 0.29, "asymmetry": 0.0, "isotope": "14N", "quadrupole_coupling_size_MHz": 0.141, "highest_NQR_line_MHz": 0.106}}}, "structure": {"cell": {"a": 3.267, "c": 24.265}, "sites": [["Sc", "4e", 0, 0, 0.1533], ["Sc", "4f", "1/3", "2/3", 0.0511], ["Sb", "2c", "1/3", "2/3", 0.25], ["N", "2a", 0, 0, 0], ["N", "4f", "1/3", "2/3", 0.6085]], "relaxed_in": "r²SCAN", "starting_structure": "a calculated one from the Open Quantum Materials Database"}, "ground_state": {"method": "r²SCAN", "program": "dft", "energy_above_hull_meV_per_atom": 121, "magnetic_order": "none"}, "notes_on_the_results": {"notes": ["By Löwdin's projections, Sb's p orbital along the axis of Vzz holds 1.44 electrons, and the two across it 1.13 each on average. These counts move charge from anions to cations, so they compare only between sites with like neighbours, and to about 0.03 electron. In our tests such counts followed large changes of a gradient, but not always those of about 10%.", "At Sc1, Sc2, N1 and N2, a coarser mesh of k-points may change the gradient by up to a quarter, or by 0.04 × 10²¹ V/m² where it is small."]}, "run_times": {"this_property": ["r²SCAN single point with electric field gradients (16 atoms, 1,083 k-points): 10 s on 16 vCPUs (AMD EPYC).", "r²SCAN single point with electric field gradients (16 atoms, 450 k-points): 24 s on 4 vCPUs (AMD EPYC).", "r²SCAN single point (16 atoms, 450 k-points): 34 s on 4 vCPUs (AMD EPYC).", "Together these used 6.5 vCPU-minutes."]}}